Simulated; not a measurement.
{"property": "adsorption energy beyond DFT", "adsorbate": "RuCp2", "adsorbate_name": "bis(cyclopentadienyl)ruthenium", "adsorbate_formula": "C10H10Ru", "surface": "a free monolayer of MoS₂", "series": ["Adsorption of compounds of Ru on a free monolayer of MoS₂, changing the ligands", "Adsorption of the compounds MCp2 on a free monolayer of MoS₂, changing the central atom M", "Adsorption of RuCp2 on layered materials, changing the material"], "definition": "The energy of the slab with one adsorbate, less those of the relaxed clean slab and the free adsorbate, so that a negative one means binding. It has no zero-point, thermal or spin–orbit term.", "slab": "The sheet has the bulk crystal's lattice, and one atom is held so that it can't drift. Its cell has 32 S and 16 Mo, and one adsorbate on one side, which is 0.72 per nm².", "structures": "A value beyond DFT is from single points on r²SCAN+rVV10's lattice and structures, and not at its own minimum. The structure with the adsorbate is the lowest found in which it stays whole, from poses that learned potentials proposed. No atom of it is within bonding distance of the surface, and it has no ordinary hydrogen bond.", "methods": {"RPA": "Exact exchange and the RPA's correlation on PBEsol's orbitals, with PAW, cutoffs of 570 eV for the orbitals and 200 eV for the response, and the DFT code's own corrections for that cutoff and for the mesh. It takes the whole slab, without spin, in a cell 22 Å high, with the k-point (0.5, 0.5), and the free adsorbate in a box. rSE adds renormalised single excitations.", "the functionals": "Plane-wave PAW DFT, with a dipole correction and Gaussian smearing of 0.01 eV, extrapolated to none. r²SCAN+rVV10 relaxed the slabs at a cutoff of 570 eV with a shifted 2×2 mesh. rev-vdW-DF2, RPBE-D3, HSE06-D3 and ωB97M-V are self-consistent single points on those structures, at 510 eV (570 for ωB97M-V). D3 is the dftd3 library's, with zero damping for RPBE and Becke–Johnson damping for HSE06. The free adsorbate is in a box, at Γ, relaxed from a conformer that the learned potential OrbMol chose. The DFT code's cutoffs are the middle of a smooth edge, and its single points have its search for lower electronic states. The slab's runs have no spin, and that with the adsorbate was tested for a magnetic state."}, "known_errors": {"beyond DFT": "This sort of face and adsorbate is unchecked against measurements. In 76 adsorptions on covalent faces, mostly weak ones (with a median of 0.4 eV), correcting a cluster to CCSD(T) moved RPA+rSE by 0.03 eV (6%) on average, and the RPA alone lay 0.09 eV (17%) from the result. In tests of convergence alone, a finer mesh or a higher response cutoff moved the RPA by 0.01 eV (1%) on average.", "the functionals": "Against 9 measured energies of hydrocarbons, N₂ and CO on graphite or graphene, r²SCAN+rVV10 passed our check. It missed them by 0.01 eV on average (3% of their mean), and changes between like cases by 0.02 eV (7%). The other methods' errors in the energies were 6% in rev-vdW-DF2 and 6% in RPBE-D3. None of those adsorbates had Ru, so this case counts as unchecked. In 76 adsorptions of molecules on silicon and, less often, its oxide and nitride, mostly weak ones, the mean differences from our values corrected to CCSD(T) were 8% (0.05 eV) for r²SCAN+rVV10, 10% for rev-vdW-DF2, 12% for ωB97M-V, 15% for RPBE-D3 and 17% for HSE06-D3. In 70 random cases, two searches that were at least as thorough as this one differed by over 0.05 eV in five (by up to 1.2 eV, or about 50%), and in a sixth only one of them found a minimum with the molecule whole. So a lower structure is missed in a few per cent or more. In 25 cases, 1.3 to 2 times the area moved the energy by 0.02 eV on average (1%), and 0.19 at most. In 27 cases on nine crystalline faces, a slab half as thick again moved it by 0.01 eV on average (1%) and 0.08 at most, but on rutile TiO₂(110) the thickness moved it by up to 0.3 eV (12%)."}, "adsorption_energy_eV": {"RPA+rSE": -0.47, "RPA": -0.41, "r²SCAN+rVV10": -0.47, "rev-vdW-DF2": -0.44, "RPBE-D3": -0.46, "HSE06-D3": -0.63, "ωB97M-V": -0.57}, "agreement": "All the methods agree on the sign.", "parts_of_RPA+rSE_eV": {"without_correlation": 0.4, "RPA_correlation": -0.81, "single_excitations": -0.06}, "structure": {"about": "In Å, from the slab's nearest atom, with z along the outward normal.", "cell_ang": [[12.693, 0.0, 0.0], [-6.346, 10.992, 0.0], [0.0, 0.0, 24.0]], "adsorbate": ["Ru 1.89 2.43 4.96", "C 3.08 1.72 6.64", "C 1.79 1.11 6.69", "C 0.81 2.15 6.83", "C 1.50 3.40 6.87", "C 2.90 3.14 6.75", "H 4.02 1.21 6.54", "H 1.59 0.05 6.63", "H -0.25 2.01 6.90", "H 1.05 4.37 6.98", "H 3.69 3.87 6.75", "C 1.54 1.35 3.10", "C 2.83 1.97 3.05", "C 2.66 3.38 3.16", "C 1.26 3.64 3.27", "C 0.57 2.39 3.23", "H 1.34 0.30 3.03", "H 3.78 1.45 2.95", "H 3.44 4.12 3.14", "H 0.80 4.62 3.35", "H -0.50 2.25 3.28"], "nearest_atoms_of_the_slab": ["S 0.00 0.00 0.00", "S 3.17 0.00 0.00", "S 4.75 2.75 0.00", "S 1.58 2.75 -0.01", "S 3.17 5.49 0.00", "S -1.58 2.75 0.00", "S 0.00 5.49 0.00", "S 6.34 0.00 0.00", "S 1.59 -2.75 0.00", "S 6.34 5.49 0.00"]}, "run_times": ["the RPA on PBEsol's orbitals, in the DFT code (69 atoms): 69 s on one H200.", "the RPA on PBEsol's orbitals, in the DFT code (48 atoms): 60 s on one H100.", "the RPA on PBEsol's orbitals, for the free adsorbate, in the DFT code (21 atoms): 56 s on one H200."]}